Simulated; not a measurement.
{"formula": "InOBr", "space_group": "Pmmn", "property": "Bader charges", "method": {"name": "r²SCAN+rVV10, with Bader's analysis of the density", "program": "our DFT code", "known_error": "In our tests on over 100 crystals, our DFT code's and VASP's mean charges of an element differed by 0.01 e in the median, and by about 0.3 e at most, in perchlorates, where our DFT code's match a calculation with all the electrons."}, "notes": ["A Bader charge is not an oxidation state: in a salt it's usually smaller, and in an alloy it also counts how the atoms share the space.", "Our own script averages the atoms' charges, and gives any maximum of the density on a bond between two like atoms of a non-metal or metalloid to those atoms.", "The remaining notes are on the crystal's structure and ground state.", "The gap in r²SCAN+rVV10 is typically 20 to 30% too narrow, by our tests."], "structure": {"origin_choice": 2, "cell": {"a": 3.632, "b": 4.054, "c": 8.655}, "sites": [["In", "2a", 0.25, 0.25, 0.1145], ["O", "2b", 0.25, 0.75, 0.0379], ["Br", "2b", 0.25, 0.75, 0.66]], "relaxed_in": "r²SCAN+rVV10", "starting_structure": "a calculated one from the Materials Project"}, "values": {"mean_charges_e": {"In": 1.83, "O": -1.3, "Br": -0.53}, "mean_basin_volumes_Å3": {"In": 13.3, "O": 13.9, "Br": 36.5}}, "ground_state": {"method": "r²SCAN+rVV10", "program": "our DFT code", "energy_above_hull_meV_per_atom": 0, "magnetic_order": "none"}, "run_times": {"this_property": ["Our DFT code, r²SCAN+rVV10 single point with Bader charges (6 atoms, 294 k-points): 12 s on 4 vCPUs (AMD EPYC)."]}}